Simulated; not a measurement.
{"formula": "KPb2CeBr8", "space_group": "P2/m", "property": "orbital make-up of the electronic states", "method": {"name": "r²SCAN+U (U = 1 eV on Ce), with Löwdin's projections of the states", "program": "dft", "known_error": "We haven't tested it with a U on an f shell, and without a U another choice of orbitals often changes a share by 10 to 60% of itself, and typically moves a centre by 0.1 eV, or by 0.3 for an early metal's d and 0.7 for a metal's p."}, "notes": ["The DFT code projects the states on free atoms' orbitals, made orthogonal by Löwdin's method, and our own script averages over energy, so counts and shares are approximate.", "A shell's centre is the mean energy of the middle 80% of its filled states, over all its element's atoms, and its marks are the means around their 10% and 90% points. Its count includes its share of the bonds, so a formally empty shell has one too.", "Energies are from the valence-band top, and states are counted down to −12 eV, or −17 for K 3p, Pb 6s, Pb 6p, Ce 5d and Br 4p. A shell may have gaps between its marks, so its centre is a mean and needn't be a level. Weight in a distant band can pull a mark far out, and the centre too.", "The U lowers the filled states of the shell that it acts on and raises the empty ones, so these figures depend on its size.", "The shares of the highest filled and the lowest empty state are means over any states that are degenerate with them. Those within 0.3 eV can differ, since a flatter band nearby can outweigh that state.", "The rest of the states lies in shells that aren't named, such as most elements' outer s, or in no orbital, as between the atoms. Most metals' empty p shells aren't projected on, so their neighbours' counts and shares take in part of that weight.", "The d shell of Ce is wide enough to take in part of the neighbours' states, so its weight in the filled states can be too high.", "These states are calculated without spin–orbit coupling, which would split Br 4p, Ce 4f and Pb 6p.", "The remaining notes are on the crystal's structure and ground state.", "In our tests on UO₂, CeO₂ and CeF₃, the gap in r²SCAN+U was about 1 to 3 eV too narrow (against the measured gaps in Chen and Kaltsoyannis, J. Phys. Chem. C 126, 11426, 2022; Lukens et al., Chemical Science, 2023; and Itoh et al., Journal of Luminescence, 2009).", "r²SCAN+U can choose the wrong magnetic order, or give one to a crystal that really has none."], "caution": "The crystal's structure or ground state is in some doubt; see the notes after the results.", "values": {"filled_shells": {"K 3p": {"electrons_per_atom": 6.0, "centre_eV": -12.7, "lower_mark_eV": -12.8, "upper_mark_eV": -12.7}, "Pb 6s": {"electrons_per_atom": 2.0, "centre_eV": -7.1, "lower_mark_eV": -8.1, "upper_mark_eV": -1.5}, "Pb 6p": {"electrons_per_atom": 1.3, "centre_eV": null, "lower_mark_eV": null, "upper_mark_eV": -2.3}, "Ce 5d": {"electrons_per_atom": 1.6, "centre_eV": null, "lower_mark_eV": null, "upper_mark_eV": -1.8}, "Ce 4f": {"electrons_per_atom": 1.2, "centre_eV": -0.13, "lower_mark_eV": -1.6, "upper_mark_eV": 0.0}, "Br 4p": {"electrons_per_atom": 5.4, "centre_eV": -2.1, "lower_mark_eV": -3.2, "upper_mark_eV": -1.3}}, "shares_within_0.3_eV_of_the_valence_band_top_percent": {"Ce 4f": 100}, "shares_within_0.3_eV_of_the_conduction_band_bottom_percent": {"Ce 4f": 95, "Br 4p": 3, "Pb 6p": 1, "the rest": 1}, "shares_of_the_highest_filled_state_percent": {"Ce 4f": 100}, "shares_of_the_lowest_empty_state_percent": {"Ce 4f": 94, "Pb 6p": 4, "Br 4p": 1, "the rest": 1}, "other_spins_edge_below_the_valence_band_top_eV": 0.75, "other_spins_edge_above_the_conduction_band_bottom_eV": 0.64, "top_and_bottom_have_opposite_spins": false}, "structure": {"cell": {"a": 6.888, "b": 9.216, "c": 7.233, "beta": 90.64}, "sites": [["K", "1a", 0, 0, 0], ["Pb", "2l", 0.5, 0.2449, 0.5], ["Ce", "1b", 0, 0.5, 0], ["Br", "2m", 0.2646, 0, 0.6354], ["Br", "2n", 0.243, 0.5, 0.6655], ["Br", "4o", 0.2482, 0.2724, 0.1533]], "relaxed_in": "r²SCAN+U (U = 1 eV on Ce)", "starting_structure": "a calculated one from the Alexandria database"}, "ground_state": {"method": "r²SCAN+U", "program": "dft", "energy_above_hull_meV_per_atom": 41, "magnetic_order": "ferromagnetic", "kind_of_order_is_decided_in_this_method": false}, "notes_on_the_results": {"notes": ["Part of Pb 6p lies far down, among the s bands, which pull its lower mark down to −14.1 eV, and can pull its centre too, which comes out at −4.12 eV, so neither is given as a value.", "Part of Ce 5d lies far down, among the s bands, which pull its lower mark down to −13.8 eV, and can pull its centre too, which comes out at −3.72 eV, so neither is given as a value.", "The highest energy at which K 3p holds most of the states is −12.68 eV, and the next band begins 4.80 eV above that.", "The remaining notes are on the crystal's structure and ground state.", "The magnetic order is undecided, since the lowest states are too close to rank with confidence.", "The electrons with a U may settle in several states, and this is the lowest that a search found in this cell."]}, "run_times": {"this_property": ["r²SCAN+U single point with density of states (12 atoms, 48 k-points, 384-point k-mesh for the density of states, spin-polarised): 1.9 min on 16 vCPUs (Intel Xeon)."]}}